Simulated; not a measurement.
{"formula": "La3Pt2Cu4", "space_group": "C2/m", "property": "relaxed structure and formation energy", "method": {"name": "r²SCAN", "program": "our DFT code", "known_error": "On alloys and other crystals with few anions or none in our tests, it missed measured formation enthalpies by 0.05 eV per atom and volumes by 1.5% on average. Its competing phases and elements may have used any of our builds. Put on one zero, their energies agreed within 0.13 meV per atom in nine of ten, but about one magnetic run in fifty ended in another state."}, "notes": ["A learned potential took the relaxation's first steps, and DFT finished it. No distortion of lower symmetry was looked for, except any that an order of spins or orbitals brings, so the crystal may be unstable against one.", "The values with spin–orbit coupling rest on a further run, with no atom moved. All the others leave it out. In our tests on six compounds, our DFT code and VASP differed by 0.01 eV per atom on average in the coupling's effect on the formation energy.", "The hull is built from a list of measured and predicted phases of these elements, in the same method. Most of those were relaxed by a learned potential and then loosely by DFT, which in a few left the potential's cell as it was.", "In our tests the cohesive energies of 22 transition metals missed by 0.4 eV per atom on average, and a compound carries its elements' errors in proportion.", "The states at the Fermi level are averaged over about 0.1 eV.", "A label such as La1 counts that element's sites, in the structure's order.", "The formation energy is relative to double hcp La, fcc Pt and fcc Cu.", "Our list of phases has no other structure of this formula, so none was compared."], "structure": {"cell": {"a": 11.011, "b": 4.258, "c": 8.583, "beta": 108.15}, "sites": [["La", "2a", 0, 0, 0], ["La", "4i", 0.3273, 0, 0.339], ["Pt", "4i", 0.388, 0, 0.7275], ["Cu", "4i", 0.0443, 0, 0.3883], ["Cu", "4i", 0.2742, 0, 0.9475]], "relaxed_in": "r²SCAN", "before_relaxation": {"source": "a calculated one from the Alexandria database", "space_group": "C2/m", "cell": {"a": 11.023, "b": 4.299, "c": 8.648, "beta": 109.1}, "sites": [["La", "2a", 0, 0, 0], ["La", "4i", 0.3267, 0, 0.3405], ["Pt", "4i", 0.388, 0, 0.7278], ["Cu", "4i", 0.0429, 0, 0.3866], ["Cu", "4i", 0.2746, 0, 0.9475]]}}, "values": {"formation_energy_eV_per_atom": -0.612, "energy_above_hull_meV_per_atom": 37, "cohesive_energy_eV_per_atom": 4.92, "band_gap_eV": 0.0, "states_at_fermi_level_per_eV_per_atom": 0.69, "unenhanced_sommerfeld_coefficient_mJ_per_K2_per_mol_of_atoms": 1.62, "density_g_per_cm3": 9.22, "volume_Å3_per_atom": 21.24, "magnetic_order": "none", "formation_energy_with_spin_orbit_eV_per_atom": -0.599, "band_gap_with_spin_orbit_eV": 0.0, "states_at_fermi_level_with_spin_orbit_per_eV_per_atom": 0.68, "dimensions_of_bonding": 3, "is_polar": false, "nearest_neighbours_Å": {"Cu–Cu": 2.41, "Pt–Cu": 2.56, "La–Pt": 3.1}, "neighbours": {"La1": "4 Pt at 3.12 Å, 8 Cu (2 at 3.19, 4 at 3.20 and 2 at 3.21 Å) and 2 La at 3.86 Å", "La2": "4 Pt (2 at 3.10, 1 at 3.19 and 1 at 3.36 Å), 8 Cu at 3.13 to 3.27 Å and 2 La at 3.86 and 3.94 Å", "Pt": "3 Cu (2 at 2.56 and 1 at 2.57 Å) and 6 La at 3.10 to 3.36 Å", "Cu1": "1 Cu at 2.41 Å, 2 Pt at 2.56 Å and 6 La at 3.13 to 3.27 Å", "Cu2": "2 Cu at 2.44 Å, 1 Pt at 2.57 Å and 6 La at 3.18 to 3.23 Å"}, "lowest_mixture_of_other_formulas": [{"formula": "LaCu5", "space_group": "P6/mmm", "share_of_atoms": 0.444, "formation_energy_eV_per_atom": -0.137, "structure_is_from": "the Materials Project"}, {"formula": "LaPt", "space_group": "Cmcm", "share_of_atoms": 0.444, "formation_energy_eV_per_atom": -1.273, "structure_is_from": "the Materials Project"}, {"formula": "LaCu2", "space_group": "P6/mmm", "share_of_atoms": 0.111, "formation_energy_eV_per_atom": -0.195, "structure_is_from": "the Materials Project"}], "energy_above_that_mixture_meV_per_atom": 37}, "notes_on_the_results": {"notes": ["The relaxed crystal is itself among the listed phases, one from Alexandria.", "No lower state came from starting with parallel or opposed spins."]}, "run_times": {"relaxation_and_ground_state": ["The learned potential PET-MAD, first guess at the structure, which DFT may not use (9 atoms): 14 s on 4 vCPUs (AMD EPYC).", "Our DFT code, r²SCAN single point, 4 runs (9 atoms): from 12 s to 19 s (both of those: 192 k-points, light settings) on 4 vCPUs (AMD EPYC), summing to 67 s.", "Our DFT code, r²SCAN single point, 10 runs: from 9 s (9 atoms, 192 k-points, spin-polarised, light settings) to 28 s (18 atoms, 96 k-points, spin-polarised, light settings) on 16 vCPUs (AMD EPYC), summing to 2.5 min.", "Our DFT code, r²SCAN relaxation (9 atoms, 240 k-points, 7 steps): 20 s on 16 vCPUs (AMD EPYC).", "Our DFT code, r²SCAN single point with band energies (9 atoms, 240 k-points, bands at 346 k-points): 21 s on 16 vCPUs (AMD EPYC).", "Our DFT code, r²SCAN single point with density of states (9 atoms, 98 k-points, 784-point k-mesh for the density of states): 11 s on 16 vCPUs (AMD EPYC).", "Our DFT code, r²SCAN+SOC single point with density of states (9 atoms, 98 k-points, 784-point k-mesh for the density of states): 36 s on 16 vCPUs (AMD EPYC).", "Together these used 70 vCPU-minutes."]}}